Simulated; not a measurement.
{"formula": "BaBi2O5", "space_group": "Cmcm", "property": "surface energy and work function", "of": {"face": "(0 2 1)", "termination": "O, with Ba at 0.23 Å beneath it as cut"}, "method": {"name": "r²SCAN on a slab", "program": "dft", "known_error": "In our r²SCAN tests, work functions were 0.2 eV too low on average and up to 0.7 (37 faces of 16 crystals), and five elements' mean surface energies within 21% of measurement; compounds' are untested."}, "notes": ["The surface stress is rough: in our test on one face of a metal, it went from 0.8 to 1.9 N/m with the mesh and the thickness.", "The cut parts a slightly buckled plane of atoms, and a face that ends in the whole plane can have very different values.", "The cut breaks 7.4 Ba–O (2.72 to 3.07 Å) and 7.4 Bi–O (2.15 to 2.30 Å) bonds per nm², for the two new faces together.", "The slab is bare and stoichiometric. A learned potential (PET-OMat) chose its cut and starting positions, from which r²SCAN relaxed it, with its middle held. A reconstruction may have been missed, and no other thickness was tried.", "The values leave out spin–orbit coupling."], "caution": "Some of these results are doubtful; see the notes after them.", "values": {"surface_energy_J_per_m2": 0.68, "work_function_eV": 4.16, "tensile_surface_stress_averaged_over_directions_N_per_m": 1.4, "outer_atoms_move_out_from_slab_middle_A": {"O": -0.12}}, "structure": {"cell": {"a": 4.299, "b": 11.765, "c": 11.184}, "sites": [["Ba", "4c", 0, 0.0956, 0.25], ["Bi", "8f", 0, 0.3629, 0.0569], ["O", "4c", 0, 0.3268, 0.25], ["O", "8f", 0, 0.1778, 0.5104], ["O", "8f", 0, 0.4522, 0.611]], "relaxed_in": "r²SCAN", "starting_structure": "a calculated one from the Alexandria database", "slab": {"atoms": 32, "thickness_A": 10.4, "surface_cell": {"a": 4.3, "b": 12.82, "gamma": 80.3}}}, "ground_state": {"method": "r²SCAN", "program": "dft", "energy_above_hull_meV_per_atom": 79, "magnetic_order": "none"}, "notes_on_the_results": {"notes": ["Relaxed in a learned potential, the crystal itself gains a little by distorting, which may have lowered this surface energy by up to 0.04 J/m².", "Another cut of this face gives 0.53 J/m².", "The remaining notes are on the crystal's structure and ground state.", "Learned potentials relaxed some other structures of this formula and put them higher, and DFT didn't calculate them, so one may still be lower.", "The ground state's bands, in r²SCAN, touch or overlap only slightly, and that functional can close a real gap."]}, "run_times": {"this_property": ["The learned potential PET-OMat, first guess at the structure, which DFT may not use (16 atoms): 8 s on 4 vCPUs (AMD EPYC).", "The learned potential PET-OMat, screening and relaxations of candidate slabs, 4 runs (at most 112 atoms): from 57 s (1 face) to 6.3 min (13 faces) on 16 vCPUs, summing to 11 min.", "r²SCAN relaxation in a fixed cell, 5 runs (cell with vacuum): from 33 s (32 atoms, 36 k-points, 5 steps) to 83 s (80 atoms, 16 k-points, 6 steps) on 16 vCPUs (AMD EPYC), summing to 4.4 min.", "r²SCAN single point, 8 runs: from 27 s (32 atoms, 65 k-points, cell with vacuum) to 75 s (16 atoms, 775 k-points) on 16 vCPUs (AMD EPYC), summing to 6.9 min.", "Together these used 5.9 vCPU-hours.", "These runs were for 5 cuts of its faces together."]}}